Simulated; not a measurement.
{"fragment": "SiHI2", "formula": "SiHI2", "covered_by": "I*, 13 in the cell, or 8.2 a nm²", "face": "MnP-type RhSi(011)", "about": "Part of a network of reactions for the thermal atomic layer deposition of RhSi on itself. The slab was cut from the crystal at rev-vdW-DF2's lattice (a = 5.570, b = 3.107, c = 6.393 Å), and is 7.0 Å thick, with its lowest 50% of atoms held and Si outermost. In rev-vdW-DF2 it had the lowest surface energy of 38 endings of 9 low-index faces that aren't polar, each in its smallest cell, at chemical potentials midway between those of the film's equilibria with its two neighbouring solids. In rev-vdW-DF2's tests of this slab with Cl, CO and an adatom, a finer k-mesh than the energies' moved an energy of adsorption by up to 0.02 eV (1.2%), and more held layers by 0.05 eV (3.8%), where the percentages are of those energies' mean size. The film is taken to be this form of the crystal, though it may grow in another, or be amorphous.", "method": "Plane-wave PAW DFT in our DFT code. rev-vdW-DF2 made the structures and vibrations, from starts that learned potentials proposed, and r²SCAN+rVV10, optB88-vdW and RPBE are single points on those structures. optB88-vdW is close kin to rev-vdW-DF2, so their agreement shows little. RPBE has no dispersion, so it binds large fragments too weakly, to the slab and to each other. A star marks what is adsorbed. Energies are electronic, with no zero-point energy unless they say so. PET-MAD ran with D3 dispersion. The slab is Rh48Si48, with its lowest 48 atoms held, in a cell of 1.58 nm² by 27.5 Å, with a dipole correction. Its k-mesh is 2×2 shifted for structures and 2×2 shifted for energies, which are extrapolated from a Gaussian smearing of 0.2 eV. Each energy had a search for lower electronic states. rev-vdW-DF2's also tested for a magnet, and the other methods have spin only where it found one. In a bond or a structure the slab's atoms are marked (s) and the layer's (l), and z is from the slab's highest atom under the layer alone. Atoms count as bonded within 1.22 times the sum of their covalent radii plus 0.1 Å, and hollows of different stacking aren't told apart. Wavenumbers are with the slab held still, so by the reduced mass the stretch of a bond to one of its atoms is too low, by up to about half where that atom is much the lighter. The layer is held still too, so the stretch of a heavy atom's bond to one of its light atoms can be several times too low. The layer's copies are spectators, and whatever the equation names is added to them. Every structure has that same count, which stay whole on the slab but are arranged anew, and its energy is taken against the layer alone, as its own search arranged it, which needn't be the lowest way. What is added can squeeze the spectators into the rest of a small cell, which can cost more than on a wide face at this coverage. Only a metal atom that is added, bare or in a complex, may bond to spectators, and not if one of its ligands is their like. Any other bond to one counts as another species, and so as another step. Whether such a layer would form, or last at a process's temperature, isn't tested here.", "the_layer_alone_in_rev-vdW-DF2": {"copies_by_their_bonds": {"I to 1 Si": 6, "I to 2 Rh and 1 Si": 4, "I to 2 Rh": 3}}, "known_errors": ["Against 9 binding energies of H, O and small molecules on Ru, Rh and Ir, derived from measurements, the mean absolute error was 0.33 eV (29% of the mean size) in rev-vdW-DF2, 0.49 (43%) in r²SCAN+rVV10, 0.33 (29%) in optB88-vdW and 0.29 (25%) in RPBE. In rev-vdW-DF2, all of them were too strong. RPBE's error is mostly that of NH₃ and two alkanes, which it binds too weakly or not at all. In rev-vdW-DF2, 7 differences between them of over 0.2 eV (0.61 on average) were 25% off, and 100% had the right sign. So rev-vdW-DF2 missed our pass mark (0.2 eV and 25%, with differences under 50% off and 85% right in sign). Trends between faces are barely tested. No measured case had a halogen, a precursor or a large ligand, or was on Mo or a compound.", "That check is of clean faces. Among spectators only two values were checked, water's binding among O on Ru and CO's barrier to burning among O on Rh (with 0.44 of a layer, against the measured 0.5), and the mean absolute error was 0.18 eV (20% of the mean size) in rev-vdW-DF2, 0.33 (37%) in r²SCAN+rVV10, 0.18 (21%) in optB88-vdW and 0.27 (30%) in RPBE. These are too few for a pass.", "A lower arrangement may exist. A fragment that is no step's reactant has seldom had such a start.", "Of 161 random states and tops on covered faces, a search twice as long from another seed found one lower by over 0.1 eV for 29 (18%), by 1.12 eV at most, and only a higher one for 25. It found one for 1 of the 2 that had none.", "In 14 random cases with no spin in the narrower cells, VASP's r²SCAN+rVV10 gave the saddles' heights over their two ends within 0.008 eV of this program's on average (1.0% of their mean size), and 0.04 eV at worst."], "search": "The learned potential PET-MAD relaxed 64 starts, and then 32 changes to the lowest. Some were set aside, as two spectators came within bonding distance (28 starts); a spectator rose out of contact with the slab (14 starts); it bonded to a spectator (13 starts); it broke up (2 starts). Another learned potential relaxed the lowest again. DFT relaxed 5 of the proposed structures.", "reaction": "2 HI(g) + SiH4(g) → SiHI2* + 2.5 H2(g)", "its_energy_eV": {"covered": {"rev-vdW-DF2": -0.63, "r²SCAN+rVV10": -0.27, "optB88-vdW": -0.48, "RPBE": 1.58, "range": "2.21 eV, 299% of their mean size (0.36 eV without RPBE)", "signs": "differ, but only by RPBE's"}, "clean": {"rev-vdW-DF2": -3.23, "r²SCAN+rVV10": -3.42, "optB88-vdW": -3.19, "RPBE": -2.04}}, "rise_from_the_clean_face_eV": {"rev-vdW-DF2": 2.59, "r²SCAN+rVV10": 3.15, "optB88-vdW": 2.71, "RPBE": 3.61, "range": "1.02 eV, 34% of their mean size (0.56 eV without RPBE)", "signs": "agree"}, "in_rev-vdW-DF2": {"bonded": "I to 1 Si; Si to 1 Rh", "bonded_on_the_clean_face": "Si to 2 Rh; H to 1 Rh; I to 1 Si", "bonds_to_the_slab_Å": {"I1–Si(s)": [2.75], "Si2–Rh(s)": [2.4]}, "own_bonds_Å": {"I1–Si2": 2.67, "Si2–H3": 1.5, "Si2–I4": 2.58}, "bader_charge_e": 0.0, "bader_charges_e": {"I1": -0.32, "Si2": 1.34, "H3": -0.6, "I4": -0.42}, "work_function_eV": {"the_layer_alone": 5.02, "with_it": 5.01}, "wavenumbers_cm-1": "26 60 66 79 84 114 200 214 305 574 675 2106", "to_the_nearest_spectators_Å": ["H3–I(l) 3.04", "H3–I(l) 3.09", "Si2–I(l) 3.21"], "structure_Å": "I1 0.00 0.00 2.58; Si2 -2.33 -0.92 1.65; H3 -3.20 0.10 2.34; I4 -2.16 -2.64 3.57; Si(s) 0.02 0.25 -0.16; Rh(s) -2.00 -0.95 -0.73; I(l) -6.23 -0.07 2.58; I(l) -4.48 2.89 2.60; I(l) -4.85 -2.88 1.28"}, "doubts": ["Some of these results are doubtful; see the notes after them."], "notes_on_the_results": {"doubts": ["In rev-vdW-DF2 3 of 5 starts of SiHI2* on the clean face didn't stay as they were. The lowest of those became SiHI* + I*, 0.43 eV below the given state, which may be short-lived."]}, "run_times": ["a search for a fragment's layers with the learned potential PET-MAD (116 atoms): 2,621 s on 16 vCPUs (AMD EPYC).", "anneals by molecular dynamics, and relaxations with a learned potential, and not DFT (109 atoms): 103 s on one shared H100.", "relaxations with a learned potential, and not DFT, 2 runs (109 to 113 atoms): 1 s each on one shared H100.", "rev-vdW-DF2 relaxation of a slab in our DFT code, 10 runs (109 to 113 atoms): 130 to 286 s each on 16 vCPUs (AMD EPYC, Intel Xeon).", "rev-vdW-DF2 single point on a slab in our DFT code, with a search for lower electronic states, 5 runs (109 to 113 atoms): 129 to 674 s each on 16 vCPUs (AMD EPYC, Intel Xeon).", "a search for a fragment's poses with the learned potential PET-MAD (100 atoms): 357 s on 16 vCPUs (AMD EPYC).", "a search for a fragment's poses among spectators with the learned potential PET-MAD (113 atoms): 440 s on 16 vCPUs (Intel Xeon).", "r²SCAN+rVV10 single point on a slab in our DFT code, with a search for lower electronic states, 2 runs (109 to 113 atoms): 273 to 298 s each on 16 vCPUs (AMD EPYC, Intel Xeon).", "optB88-vdW single point on a slab in our DFT code, with a search for lower electronic states, 2 runs (109 to 113 atoms): 53 to 74 s each on 16 vCPUs (AMD EPYC, Intel Xeon).", "RPBE single point on a slab in our DFT code, with a search for lower electronic states, 2 runs (109 to 113 atoms): 59 to 83 s each on 16 vCPUs (AMD EPYC, Intel Xeon).", "rev-vdW-DF2 force constants of an adsorbate by finite differences in our DFT code (113 atoms): 497 s on 16 vCPUs (AMD EPYC)."]}